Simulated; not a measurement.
{"material": "amorphous Ta₅₈Nb₂₈Hf₁₄ oxide", "family": "optical oxide films and glasses", "design": {"base": "Ta", "second": "Hf", "second_percent": 14, "third": "Nb", "third_percent": 28, "fourth": null, "fourth_percent": 0}, "nominal_atomic_percent": {"Hf": 4.08, "Nb": 8.16, "O": 70.85, "Ta": 16.91}, "method": "One cell of this glass, which learned potentials quenched from the melt and DFT then relaxed. One cell's values scatter about the glass's. Springs kept the hot anions from pairing. So fast a quench leaves more disorder than a real glass has, and the composition may really crystallise or unmix. VASP then calculated the cells in r²SCAN+rVV10 at one k-point, without spin. A learned potential proposes how the ions follow a strain or a field, and directions in which it slides are pinned. That can leave one cell's modulus a fifth too high. The moduli are Voigt's averages, an upper bound. Neighbours are counted within 1.32 times the cation's usual distance to its three nearest anions, and their means are over the cations. The mean bond length averages each kind of bond's median. The formation energy is from the elements' crystals and molecules, with no correction. The electrons' responses are plain r²SCAN's. The spectrum is of independent electrons on a finer mesh, with the empty bands raised by HSE06's shift. Tauc's line is fitted where α is 30,000 to 200,000 per cm, and no gap is given where it ends well below the cells' lowest transitions. The index is at 633 nm, from ε∞ in a finite field, with that spectrum's dispersion.", "check_against_measurements": {"summary": "Against measurements on dense films and bulk glasses of oxides and oxynitrides, this method's mean error, and its root-mean-square error in a change, were: density 1% low and 5% (45 cases); Young's modulus 18% low and 21% (29 cases); index 1% high and 3% (34 cases); dielectric constant κ 3% low and 37% (76 cases); Tauc gap 13% low and 23% (31 cases, and 1 with no value). Over amorphous materials of all sorts, they were 1% high and 2% for 50 bond lengths, and 1% high and 13% for 53 coordination numbers. No formation energy or thermal conductivity was compared.", "properties": {"density": {"bar": "met", "least_change_taken_as_resolved": "12%"}, "Young's modulus": {"bar": "missed, with an error in a change of 21% (23% among films), against a bar of 11% and 64% for predicting no change", "least_change_taken_as_resolved": "26%"}, "refractive index": {"bar": "missed, with an error in a change of 4.1% among films, against a bar of 3.5% and 19% for predicting no change", "least_change_taken_as_resolved": "7%"}, "dielectric constant κ": {"bar": "missed, with an error in a change of 37% (45% among films), against a bar of 15% and 90% for predicting no change", "least_change_taken_as_resolved": "57%"}, "Tauc gap": {"bar": "missed, with an error in a change of 23%, against a bar of 9% and 39% for predicting no change", "least_change_taken_as_resolved": "26%"}, "mean bond length": {"bar": "missed, with an error in a change of 2.7% among films, against a bar of 2% and 22% for predicting no change", "least_change_taken_as_resolved": "4%"}, "mean coordination number": {"bar": "missed, with an error in a change of 13% (15% among films), against a bar of 10% and 69% for predicting no change", "least_change_taken_as_resolved": "17%"}}}, "atoms_in_the_cell": {"Hf": 4, "Nb": 8, "O": 68, "Ta": 16}, "density_g_per_cm3": 6.412, "youngs_modulus_gpa": 88.775, "mean_coordination": 5.5, "mean_bond_length_angstrom": 1.97, "formation_energy_ev_per_atom": -3.044, "bulk_modulus_gpa": 59.845, "shear_modulus_gpa": 35.432, "failures": [], "structure_from_the_learned_potential": {"cubic_cell_side_angstrom": 11.225, "positions_angstrom": {"Hf": [[6.897, 0.961, 2.548], [4.704, 4.867, 9.595], [9.185, 2.076, 6.537], [4.334, 5.41, 4.203]], "Nb": [[8.623, 9.839, 4.328], [1.432, 1.368, 5.208], [3.613, 8.714, 6.179], [10.606, 5.668, 6.237], [10.033, 1.914, 3.247], [1.274, 9.655, 10.276], [0.196, 9.413, 6.544], [6.823, 1.679, 9.496]], "O": [[3.144, 9.994, 10.454], [10.427, 9.375, 4.916], [5.268, 1.671, 6.863], [5.771, 2.395, 1.769], [3.672, 10.337, 6.957], [3.172, 1.69, 1.727], [6.329, 11.036, 1.047], [0.896, 1.476, 3.284], [5.555, 4.914, 2.308], [1.355, 10.65, 0.932], [5.211, 0.662, 10.003], [4.405, 3.923, 7.757], [9.856, 9.669, 7.558], [1.421, 2.173, 11.011], [4.144, 7.343, 3.588], [10.516, 1.529, 5.085], [1.396, 7.583, 10.253], [1.202, 9.169, 8.39], [5.811, 9.003, 10.328], [7.668, 2.809, 5.365], [3.874, 4.138, 0.071], [10.049, 3.937, 6.562], [2.802, 5.427, 8.954], [6.858, 9.813, 3.448], [0.076, 7.408, 7.161], [5.823, 0.876, 4.206], [6.444, 6.15, 4.48], [4.483, 9.694, 4.601], [7.593, 2.37, 7.869], [10.619, 1.667, 1.367], [10.073, 3.715, 3.713], [1.749, 3.061, 5.841], [10.659, 9.22, 11.105], [8.412, 2.449, 2.172], [10.365, 1.497, 8.001], [8.777, 0.395, 3.401], [8.091, 1.8, 10.819], [8.585, 6.037, 2.621], [3.205, 4.266, 3.021], [6.756, 5.105, 6.997], [6.048, 5.994, 11.023], [8.068, 4.562, 0.467], [3.109, 5.405, 5.817], [5.309, 7.66, 6.298], [9.21, 9.096, 2.499], [3.154, 0.84, 4.964], [0.669, 0.098, 9.648], [6.018, 3.321, 9.735], [5.49, 6.583, 8.807], [7.881, 8.623, 5.6], [10.341, 3.13, 10.108], [0.907, 5.292, 7.568], [10.624, 4.336, 1.307], [8.953, 6.412, 6.212], [7.632, 11.08, 8.827], [1.8, 2.748, 8.341], [1.849, 8.65, 5.601], [6.371, 7.61, 1.967], [8.535, 11.163, 5.921], [4.268, 9.626, 1.653], [0.95, 11.185, 6.387], [8.266, 7.415, 11.175], [6.202, 10.341, 6.636], [3.165, 7.683, 7.778], [10.962, 6.968, 1.718], [5.161, 3.763, 5.002], [7.601, 8.111, 8.238], [11.198, 5.916, 4.452]], "Ta": [[5.205, 8.786, 3.005], [4.171, 3.333, 1.693], [1.378, 1.187, 1.327], [6.957, 6.785, 6.082], [7.921, 9.965, 7.407], [6.912, 5.853, 1.515], [0.426, 1.964, 9.28], [4.913, 10.421, 11.145], [1.594, 7.05, 8.474], [4.942, 0.217, 5.725], [9.717, 8.158, 1.012], [6.729, 7.494, 9.807], [9.268, 3.149, 0.446], [10.323, 5.431, 2.783], [6.225, 3.336, 6.425], [2.594, 4.251, 7.245]]}}, "structure_relaxed_by_dft": {"cubic_cell_side_angstrom": 11.211, "positions_angstrom": {"Hf": [[6.864, 0.96, 2.635], [4.694, 4.864, 9.585], [9.187, 2.112, 6.545], [4.354, 5.408, 4.217]], "Nb": [[8.657, 9.849, 4.353], [1.431, 1.426, 5.192], [3.611, 8.55, 5.904], [10.625, 5.663, 6.202], [10.005, 1.939, 3.251], [1.271, 9.613, 10.287], [0.279, 9.424, 6.528], [6.801, 1.665, 9.449]], "O": [[3.13, 9.996, 10.445], [10.429, 9.418, 4.887], [5.299, 1.655, 6.975], [5.738, 2.422, 1.9], [3.658, 10.156, 6.805], [3.146, 1.701, 1.737], [6.216, 11.12, 1.074], [0.882, 1.487, 3.277], [5.532, 4.928, 2.315], [1.321, 10.616, 0.932], [5.219, 0.609, 9.902], [4.4, 3.934, 7.741], [9.867, 9.628, 7.503], [1.42, 2.152, 10.98], [4.128, 7.457, 3.911], [10.495, 1.536, 5.081], [1.475, 7.617, 10.246], [1.197, 9.137, 8.358], [5.865, 9.013, 10.354], [7.66, 2.808, 5.348], [3.875, 4.134, 0.08], [10.051, 3.938, 6.582], [2.8, 5.423, 8.942], [6.833, 9.88, 3.375], [0.077, 7.374, 7.125], [5.85, 0.9, 4.328], [6.435, 6.121, 4.503], [4.483, 9.813, 4.524], [7.618, 2.42, 7.872], [10.585, 1.671, 1.353], [10.014, 3.736, 3.727], [1.672, 3.137, 5.805], [10.619, 9.182, 11.063], [8.388, 2.438, 2.174], [10.354, 1.456, 7.98], [8.78, 0.405, 3.404], [8.036, 1.775, 10.816], [8.595, 6.043, 2.592], [3.17, 4.318, 3.023], [6.748, 5.083, 7.035], [6.03, 5.975, 10.997], [8.042, 4.526, 0.46], [3.107, 5.408, 5.799], [5.349, 7.677, 6.332], [9.18, 9.093, 2.5], [3.171, 0.954, 5.044], [0.698, 0.07, 9.591], [5.986, 3.298, 9.718], [5.404, 6.624, 8.811], [7.861, 8.596, 5.545], [10.33, 3.079, 10.083], [0.9, 5.269, 7.58], [10.602, 4.31, 1.295], [8.959, 6.39, 6.156], [7.687, 11.077, 8.816], [1.831, 2.701, 8.284], [1.772, 8.601, 5.483], [6.323, 7.553, 2.032], [8.516, 11.132, 5.905], [4.262, 9.525, 1.626], [0.969, 11.196, 6.366], [8.212, 7.37, 11.202], [6.218, 10.323, 6.685], [3.087, 7.605, 7.565], [10.965, 6.967, 1.696], [5.126, 3.746, 5.015], [7.602, 8.061, 8.209], [0.025, 5.893, 4.432]], "Ta": [[5.241, 8.826, 3.018], [4.147, 3.351, 1.723], [1.355, 1.18, 1.322], [6.976, 6.763, 6.103], [7.945, 9.924, 7.419], [6.917, 5.827, 1.496], [0.448, 1.924, 9.24], [4.894, 10.417, 11.124], [1.594, 7.043, 8.43], [4.917, 0.193, 5.813], [9.68, 8.14, 1.02], [6.707, 7.473, 9.788], [9.244, 3.094, 0.427], [10.341, 5.429, 2.754], [6.219, 3.312, 6.432], [2.585, 4.253, 7.232]]}}, "run_times": ["melt and quench on the learned potential PET-MAD-S 1.6, 6 runs (96 to 103 atoms): 4,998 to 7,516 s each on 4 vCPUs (AMD EPYC).", "r²SCAN+rVV10 relaxation in VASP, 6 runs (96 to 103 atoms): 656 to 1,594 s each on 16 vCPUs (AMD EPYC, Intel Xeon).", "r²SCAN response to a field in VASP, 4 runs (96 to 103 atoms): 1,526 to 3,955 s each on 16 vCPUs (AMD EPYC, Intel Xeon).", "r²SCAN+rVV10 force constants in VASP, 4 runs (96 to 103 atoms): 418 to 1,131 s each on 16 vCPUs (AMD EPYC, Intel Xeon).", "r²SCAN+rVV10 elastic constants in VASP, 6 runs (96 to 103 atoms): 838 to 1,405 s each on 16 vCPUs (AMD EPYC, Intel Xeon).", "HSE06 levels in VASP, 4 runs (96 to 103 atoms): 174 to 309 s each on 16 vCPUs (AMD EPYC, Intel Xeon).", "r²SCAN optical spectrum in VASP, 4 runs (96 to 103 atoms): 536 to 1,357 s each on 16 vCPUs (AMD EPYC, Intel Xeon).", "r²SCAN response to a field in VASP (again, by damped steps, as the Born charges had missed their sum rule) (103 atoms): 4,699 s on 16 vCPUs (Intel Xeon)."]}